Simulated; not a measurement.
{"film": "amorphous In₂O₃", "guest": "Nb", "method": "Plane-wave PAW DFT in our DFT code, at Γ, in fixed periodic cells with one added atom of the guest. Many starts were proposed by a learned potential, and r²SCAN found every structure here, with a cutoff of 330 eV, coarse grids and a held total spin. Energies are single points at those structures, with a free spin and the program's search for lower electronic states, in r²SCAN, r²SCAN+rVV10 and PBEsol at 570 eV, and in HSE06 and DD-PBE0 at 510 eV. (The cutoffs are smooth, and the program's warnings quote their upper ends, 10% higher.) Another method may prefer another site, spin or path than r²SCAN's. DD-PBE0 is PBE0 with 1/ε∞ of exact exchange, here 0.23. A full shell with a wide gap was tested for a magnetic state only in r²SCAN. There is no spin–orbit coupling, and no thermal or zero-point term. A cell's highest filled and lowest empty Kohn–Sham levels are given where they lie at the guest, shifted for its images, which can put them outside the gap.", "cells": "The film is modelled by 6 periodic cells, with no surface, which were chosen from 8 for a low energy and a wide gap. First the learned potential PET-MAD-S 1.6 quenched them from the melt at a median rate of about 60 K/ps, with springs to keep hot anions from pairing. r²SCAN, in an earlier build of our DFT code, then aged each by keeping whichever of over 100 local disturbances lowered it, and r²SCAN+rVV10 relaxed it to zero stress. This record uses 2 of them.", "check_against_measurements": "We found no measured energy of solution or charge level to check these against. Ten ions' bonds in silica, two silicate glasses and As₂Se₃ were a mean of 3.7% from those in X-ray absorption, and mostly too long, which missed our mark of 3%. The measured ions have compensating charges nearby, which these lack, and six are in a glass of another composition.", "known_errors": "Cells scatter by a median 0.14 eV, and in 10 trials another seed's first search moved the stablest energy by a mean of 0.15 eV (each about 6% of a typical one), and at worst by 0.65 eV. In cells four times as large, 9 energies at charge +1 moved by a mean of 0.02 eV (about 1%), 16 at +2 by 0.10 eV (2%), and 10 at higher charges by 0.25 eV (5%), and at worst by 0.53 eV. About a tenth of charged sites have a potential that is centred away from the guest, and can be further off. VASP's r²SCAN, at the same structures, differed from 21 energies of solution by a mean of 0.04 eV (1.5%). A search twice as hard found a site over 0.1 eV lower for 16 of 81 charges, and ended that much higher for 3. Real films have rarer and deeper sites, and other defects, than a few small cells do, and their density may differ.", "film_alone": {"atoms_in_a_cell": {"In": 42, "O": 63}, "density_g_per_cm3": 7.13, "r²SCAN_permittivity_at_Γ_as_a_median_of_three_cells": {"static": 15.25, "optical": 4.4}, "gap_at_Γ_eV": {"r²SCAN": 1.14, "r²SCAN+rVV10": 1.1, "PBEsol": 0.56, "HSE06": 2.1, "DD-PBE0": 2.64}}, "definitions": "An energy of solution is that of moving one atom from its own crystal (bcc Nb, relaxed in each semilocal method on a dense mesh), or from the vacuum, to the lowest site found in a cell. Any electrons go to or from the middle of that method's gap. A real contact sets another Fermi level, and each eV higher adds the charge × 1 eV, so a negative energy needn't mean that the metal dissolves. A charge is the whole cell's, and needn't be the guest's oxidation state. Its images are corrected by Kumagai and Oba's scheme. Charges from 0 to +5 were tried. A learned potential relaxed over 100 starts in a cell, in its voids and its bonds, and at each charge r²SCAN relaxed the lowest few and some others. In cell 1 r²SCAN also started from low sites found there for Ta. In cell 2 r²SCAN also started from low sites found there for Ta. The guest replaces no atom, so a slow reaction with the film could end lower. A charge has values only if r²SCAN leaves no loose electron, hole or spin in the film in at least half of the cells, though the film's own bonds may take up or give a pair of electrons. A level under 0 or over the gap lies in a band. Two of the film's atoms count as bonded up to 0.33 Å over their covalent radii's sum, unless both are Si, Ge, B or P and they share two or more N, O or C neighbours. A bond is listed as broken or made only if their distance also changes by over 0.5 Å, and a metal's contacts with metals, Si or Ge aren't listed.", "stablest_charge_at_mid-gap": {"r²SCAN": "+5", "r²SCAN+rVV10": "+5", "PBEsol": "+5", "HSE06": "+5", "DD-PBE0": "+5"}, "its_mean_energy_of_solution_eV": {"from_its_crystal": {"r²SCAN": -8.84, "r²SCAN+rVV10": -9.08, "PBEsol": -9.11}, "from_the_free_atom": {"r²SCAN": -15.26, "r²SCAN+rVV10": -15.84, "PBEsol": -16.81, "HSE06": -16.36, "DD-PBE0": -16.41}}, "references'_moments_μB": {"the_free_atom": 5.0}, "methods_agree_on": {"the_sign_from_its_crystal": true, "the_sign_from_the_free_atom": true}, "by_charge": {"+5": {"mean_from_its_crystal_eV": {"r²SCAN": -8.84, "r²SCAN+rVV10": -9.08, "PBEsol": -9.11}, "mean_from_the_free_atom_eV": {"r²SCAN": -15.26, "r²SCAN+rVV10": -15.84, "PBEsol": -16.81, "HSE06": -16.36, "DD-PBE0": -16.41}, "r²SCAN_lowest_sites": {"cell 1": {"from_its_crystal_eV": -8.64, "charge_correction_in_that_eV": 1.91, "film's_bonds_changed": {"broken": {"In–O": 42}, "made": {"In–O": 38}}, "neighbours_Å": "O 1.87, O 1.90, O 1.95, O 2.01, O 2.16, O 2.18", "guest's_Bader_charge_e": 2.88, "cell's_moment_μB": 0, "atoms_within_3.6_Å_of_the_guest_xyz": "O -0.86 -1.66 0.05; O 1.71 -0.55 0.60; O -0.54 0.60 1.77; O 0.74 -0.39 -1.82; O -2.01 0.57 -0.55; O 0.41 2.00 -0.75; In -1.42 2.12 -1.86; In 2.78 -1.04 -1.26; In -1.00 2.65 1.94; In 2.10 -0.98 2.59; In -0.18 -3.28 -1.21; In -3.32 0.32 1.18"}, "cell 2": {"from_its_crystal_eV": -9.03, "charge_correction_in_that_eV": 2.38, "film's_bonds_changed": {"broken": {"In–O": 13}, "made": {"In–O": 11}}, "neighbours_Å": "O 1.94, O 1.94, O 1.95, O 1.99, O 2.14, O 2.19", "guest's_Bader_charge_e": 2.86, "cell's_moment_μB": 0, "atoms_within_3.6_Å_of_the_guest_xyz": "O -1.05 1.57 0.43; O 1.36 0.37 1.34; O 1.11 1.15 -1.12; O -0.14 -1.05 -1.68; O -1.92 -0.93 0.16; O 0.47 -1.98 0.81; In -1.16 -2.68 -0.84; In 2.30 2.08 0.45; In 1.80 -1.06 2.78; In -0.62 -0.13 -3.43; O 2.42 -1.98 -1.69"}}}}, "charges_with_no_value": {"0": "In r²SCAN an electron lies in the film, away from the guest, in most or all of the cells.", "+1": "In r²SCAN an electron lies in the film, away from the guest, in most or all of the cells.", "+2": "In r²SCAN an electron lies in the film, away from the guest, in most or all of the cells.", "+3": "In r²SCAN an electron lies in the film, away from the guest, in most or all of the cells.", "+4": "In r²SCAN an electron lies in the film, away from the guest, in most or all of the cells."}, "doubts": ["Some of these results are doubtful; see the notes after them."], "notes_on_the_results": {"doubts": ["The search found the cell lower at mid-gap at charge +3 and +4, which has no value."]}, "run_times": ["the guest's starting places, by geometry alone, 2 runs: 6 to 7 s each on 4 vCPUs (AMD EPYC 9755).", "relaxations with a learned potential, and not DFT, 24 runs (106 atoms): 5 to 23 s each on one shared H100.", "relaxations at each charge, in r²SCAN at the searches' cutoff, in our DFT code, 2 runs (106 atoms): 70 to 79 s each on one H100.", "relaxations at each charge, in r²SCAN at the searches' cutoff, in our DFT code, 4 runs (106 atoms): 1 to 31 s each on 4 vCPUs (AMD EPYC 9755).", "relaxations of the film with the guest taken out, in r²SCAN at the searches' cutoff, in our DFT code, 3 runs (105 atoms): 159 to 404 s each on 4 vCPUs (AMD EPYC 9755).", "single points in r²SCAN, with the search for lower states, in our DFT code, 3 runs (105 atoms): 62 to 104 s each on 8 vCPUs (AMD EPYC 9755).", "single points in r²SCAN, then r²SCAN+rVV10, then PBEsol, with the search for lower states, in our DFT code, 4 runs (105 to 106 atoms): 98 to 274 s each on 8 vCPUs (AMD EPYC, AMD EPYC 9755).", "single points in HSE06, then DD-PBE0, with the search for lower states, in our DFT code, 2 runs (105 atoms): 24 to 28 s each on one H200.", "single points in HSE06, then DD-PBE0, with the search for lower states, in our DFT code, 2 runs (106 atoms): 31 to 35 s each on one H100.", "the free atom in r²SCAN, in our DFT code (1 atoms): 62 s on 8 vCPUs (AMD EPYC).", "the free atom in r²SCAN+rVV10, in our DFT code (1 atoms): 88 s on 8 vCPUs (AMD EPYC).", "the free atom in PBEsol, in our DFT code (1 atoms): 135 s on 8 vCPUs (AMD EPYC).", "the free atom in HSE06, in our DFT code (1 atoms): 79 s on 8 vCPUs (AMD EPYC).", "the free atom in DD-PBE0, in our DFT code (1 atoms): 191 s on 8 vCPUs (Intel Xeon Platinum 8259CL).", "the guest's own crystal, relaxed in r²SCAN, in our DFT code (1 atoms): 11 s on 8 vCPUs (AMD EPYC).", "the guest's own crystal, relaxed in r²SCAN+rVV10, in our DFT code (1 atoms): 13 s on 8 vCPUs (AMD EPYC).", "the guest's own crystal, relaxed in PBEsol, in our DFT code (1 atoms): 10 s on 8 vCPUs (AMD EPYC)."]}